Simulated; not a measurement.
{"subject": "A step of wet etching: the Si–N bond of SiH₃–NHSiH₃, attacked in water by OH⁻, with 3 further water molecules", "context": "The cluster is a free molecule that stands for one site of hydrogen-rich nitride or polysilazane, with no lattice to hold it. The etchant is met in TMAH, KOH and ammonia baths. Clusters and etchants are crossed systematically, so this needn't be a workable etch, and one step's rate isn't a film's etch rate.", "cluster_smiles": "[SiH3][NH:2][SiH3:1]", "etchant_smiles": "[OH-:3]", "numbered_atoms": "1 is the centre, 2 leaves it, and 3 or an atom like it attacks. Protons on N, O, S and halogens are free to move, so the names are of the starting forms.", "total_charge": -1, "method": {"search": "A learned potential (OrbMol-v2), with a correction for the solvent that we fitted to DFT, searched at random for the complexes, intermediates and saddles, with protons passing directly or by way of the other molecules. It kept only paths on which the named etchant breaks the named bond, though a water may bind the centre too, and which leave the cluster's other bonds whole. So an attack by another of the molecules, on another bond or on a capping group may be faster. Most of that search ran on a quicker network that we taught to copy the potential, which then refined the lowest. All structures are closed shells, so no path by way of radicals, or of the solid's own electrons and holes, was searched.", "structures_and_vibrations": "B3LYP-D4 in PySCF, in a C-PCM continuum of water with SMD's radii (but at least 2 Å for metals), then converged the lowest candidates, followed each saddle downhill to both its ends by relaxations in short steps, and gave the vibrations, by differences of its forces. Its basis is def2-SVP on H to F, and def2-TZVP on heavier atoms without the main groups' f functions, with diffuse functions on N, chalcogens and halogens. Every structure, vibration and energy here is from DFT or beyond. ", "energies": "Final energies are single points by PySCF, in the def2-TZVPD basis with density fitting, in SMD's continuum of water at 25 °C, with SMD18's radii for Br and I and at least 2 Å for each metal. Elements past Kr have def2's scalar-relativistic core potentials, and there is no other relativity, no spin–orbit coupling and no counterpoise correction. The second continuum is C-PCM, with 1.2 times the van der Waals radii (1.32 Å for H, and at least 2.4 Å for metals) and no surface tensions. The values in a vacuum are on the same structures. There most ions with two or more negative charges don't bind their last electrons, which only the basis holds in. CCSD(T) is a composite estimate of its basis limit in a vacuum, with ωB97M-V's solvation energy added: Hartree–Fock in quadruple zeta, MP2's correlation extrapolated from triple and quadruple zeta (both by PySCF), and Psi4's DLPNO-CCSD(T) less its local MP2 in triple zeta, with its normal cut-offs, but for a tight one on pairs and looser ones on triples. The bases are jun-cc-pV(n+d)Z for H, B to F and Al to Cl, cc-pwCVnZ for the d block, and aug-cc-pwCVnZ less its highest diffuse shell for the heavier p block, with core potentials from Cu on. The d block's outer cores and the heavier p block's d shells are correlated, and other cores are frozen. On 14 small reactions of ours, the local approximation was 0.014 eV (0.6% of their mean size) from canonical CCSD(T) on average, and at most 0.04 eV (3%), and bound every complex a little too weakly.", "charges_and_bond_orders": "Charges, Wiberg's bond orders (both in intrinsic atomic orbitals) and frontier levels are ωB97M-V's in SMD. Atoms are numbered by their lines in that point's own structure, and angles are in degrees.", "free_energies": "A free energy adds to each method's energy the zero-point and thermal terms of a rigid rotor and harmonic oscillator, with Grimme's free-rotor entropy for soft modes, at 1 mol/L. Each state is the lowest arrangement that was found for it, with no symmetry number or entropy of conformers, so values are for one bond. Changes of conformer and of hydrogen bonds, the moves of protons away from an intermediate's centre or within the reactants' and products' complexes, and a metal's uptake of water are all taken to be fast.", "barriers_and_rates": "The barrier is the largest rise in free energy along the path, from the separate reactants, their complex, or any intermediate that is reached before that rise's top. B3LYP-D4, with estimated thermal terms, judges which minima off the path are so reached. But where such a minimum seemed deep enough to raise the barrier, and its way in lay within about 30 kJ/mol of that top, ωB97M-V at 25 °C settles it for all methods. Every method's barrier is along the path that is lowest by ωB97M-V, which needn't be its own lowest. Rates are Eyring's, with no tunnelling or recrossing. The continuum is that of pure water at 25 °C at every temperature, which is a rough stand-in for a hot or concentrated bath, and its own entropy is counted in the energy. Bringing molecules together costs a gas's entropy here, so a barrier from the separate reactants probably grows too fast with temperature, by roughly 15 kJ/mol in 100 K, and these rates give no reliable activation energy."}, "known_errors": "These calculations missed their check against measurements, in every method. On 31 measured rates of molecules in water, ωB97M-V's barriers are 13 kJ/mol (17%) off on average, which is over a hundredfold in rate. It orders 49 of 53 clearly different pairs of molecules' rates rightly, but its differences are about as far off as the measured ones are large. Against 19 etch rates of Si, Ge and their compounds, each taken as one site's barrier, it's 27 kJ/mol (30%) off, and orders only 16 of 21 clear pairs rightly, so it doesn't predict selectivities. Its 22 activation energies are 30 kJ/mol (51%) too low on average. No molecule tested an oxidation, fluoride's attack on Si, or any bond of Si or Ge but Si–O, and nothing tested HfO₂, ZrO₂, a low-k film or any III–V compound but AlN. For Si–N bonds, ωB97M-V's barriers are 38 kJ/mol (40%) too low on average against six etch rates of silicon nitride, and they wrongly make it faster than silica in dilute HF. Water's own path also runs in such a bath, so a barrier above water's doesn't mean that this etchant slows the step. In our own tests, three new searches in place of the one, with an earlier and less thorough way of following them up, moved 102 barriers by 4 kJ/mol (6%) on average, 13 of them by over 10, and by at most 26. Converging and vibrating the structures again in a triple-zeta basis on every atom moved 21 smaller cases' barriers by 1.2 kJ/mol (1.4%) on average, and by at most 4. The forces leave out the grid's response. Adding it, on a finer grid, moved 34 structures' free energies by 0.3 kJ/mol on average (0.4% of a typical barrier), and by at most 3.", "separate_reactants": {"about": "The zero of every level is the cluster alone at 1 mol/L, and the etchant together with its waters at 1 mol/L, each in the continuum.", "cluster": {"centre": "Si3", "centre's_charge": 0.95, "centre's_neighbours": [{"atoms": "Si3–N2", "group": "NH(Si), which leaves", "length_ang": 1.728, "bond_order": 0.82, "charge": -1.19, "hydrogen_bonds_accepted": 0}, {"atoms": "Si3–H8", "group": "H", "length_ang": 1.487, "bond_order": 0.91, "charge": -0.18, "angle_from_the_leaving_atom": 112}, {"atoms": "Si3–H9", "group": "H", "length_ang": 1.482, "bond_order": 0.94, "charge": -0.16, "angle_from_the_leaving_atom": 108}, {"atoms": "Si3–H10", "group": "H", "length_ang": 1.488, "bond_order": 0.91, "charge": -0.18, "angle_from_the_leaving_atom": 112}], "highest_filled_eV": -9.619, "lowest_empty_eV": 1.093}, "etchant_with_its_waters": {"molecules": "OH⁻ + 3 H₂O", "highest_filled_eV": -9.85}}, "mechanism": "associative: the centre takes a new group, and the bond breaks afterwards", "lowest_path_found": [{"point": "the reactants' complex", "molecules": "Si₂H₇N + OH⁻ + 3 H₂O", "free_energy_at_25_C_kJ_per_mol": {"ωB97M-V": 32.7, "PBE0-D3(BJ)": 29.5, "r²SCAN-D4": 28.9, "LC-ωPBE-D3(BJ)": 34.9, "CCSD(T)": 34.3, "ωB97M-V in C-PCM": 33.9}, "energy_without_thermal_terms_by_ωB97M-V_kJ_per_mol": -24.1, "centre": "Si3", "centre's_charge": 0.93, "centre's_neighbours": [{"atoms": "Si3–N2", "group": "NH(Si), which leaves", "length_ang": 1.731, "bond_order": 0.82, "charge": -1.19, "hydrogen_bonds_accepted": 1}, {"atoms": "Si3–H12", "group": "H", "length_ang": 1.485, "bond_order": 0.93, "charge": -0.17, "angle_from_the_leaving_atom": 110}, {"atoms": "Si3–H13", "group": "H", "length_ang": 1.483, "bond_order": 0.94, "charge": -0.16, "angle_from_the_leaving_atom": 108}, {"atoms": "Si3–H14", "group": "H", "length_ang": 1.489, "bond_order": 0.9, "charge": -0.18, "angle_from_the_leaving_atom": 113}]}, {"point": "saddle 1", "what": "Between the two ends of its descents, Si3–O5 forms.", "unstable_mode_per_cm": "78i", "that_mode_mostly_changes": ["Si3–O5"], "free_energy_at_25_C_kJ_per_mol": {"ωB97M-V": 42.8, "PBE0-D3(BJ)": 45.4, "r²SCAN-D4": 38.5, "LC-ωPBE-D3(BJ)": 48.3, "CCSD(T)": 48.4, "ωB97M-V in C-PCM": 39.8}, "energy_without_thermal_terms_by_ωB97M-V_kJ_per_mol": -20.7, "centre": "Si3", "centre's_charge": 0.93, "centre's_neighbours": [{"atoms": "Si3–N2", "group": "NH(Si), which leaves", "length_ang": 1.73, "bond_order": 0.81, "charge": -1.18, "hydrogen_bonds_accepted": 0}, {"atoms": "Si3–O5", "group": "OH", "length_ang": 2.683, "bond_order": 0.1, "charge": -0.94, "hydrogen_bonds_accepted": 2, "angle_from_the_leaving_atom": 77}, {"atoms": "Si3–H12", "group": "H", "length_ang": 1.483, "bond_order": 0.91, "charge": -0.18, "angle_from_the_leaving_atom": 116}, {"atoms": "Si3–H13", "group": "H", "length_ang": 1.502, "bond_order": 0.88, "charge": -0.21, "angle_from_the_leaving_atom": 102}, {"atoms": "Si3–H14", "group": "H", "length_ang": 1.483, "bond_order": 0.9, "charge": -0.19, "angle_from_the_leaving_atom": 117}], "other_imaginary_modes_counted_as_real_per_cm": ["8i"]}, {"point": "intermediate 1", "what": "an adduct", "molecules": "Si₂H₈NO⁻ + 3 H₂O", "free_energy_at_25_C_kJ_per_mol": {"ωB97M-V": 18.4, "PBE0-D3(BJ)": 20.0, "r²SCAN-D4": 16.5, "LC-ωPBE-D3(BJ)": 23.2, "CCSD(T)": 20.1, "ωB97M-V in C-PCM": 14.9}, "energy_without_thermal_terms_by_ωB97M-V_kJ_per_mol": -52.5, "centre": "Si3", "centre's_charge": 0.98, "centre's_neighbours": [{"atoms": "Si3–N2", "group": "NH(Si), which leaves", "length_ang": 1.772, "bond_order": 0.72, "charge": -1.16, "hydrogen_bonds_accepted": 1}, {"atoms": "Si3–O6", "group": "OH", "length_ang": 1.875, "bond_order": 0.4, "charge": -0.88, "hydrogen_bonds_accepted": 2, "angle_from_the_leaving_atom": 88}, {"atoms": "Si3–H12", "group": "H", "length_ang": 1.505, "bond_order": 0.86, "charge": -0.23, "angle_from_the_leaving_atom": 123}, {"atoms": "Si3–H13", "group": "H", "length_ang": 1.578, "bond_order": 0.74, "charge": -0.31, "angle_from_the_leaving_atom": 89}, {"atoms": "Si3–H14", "group": "H", "length_ang": 1.503, "bond_order": 0.86, "charge": -0.23, "angle_from_the_leaving_atom": 122}]}, {"point": "saddle 2", "what": "Between the two ends of its descents, Si3–N2 breaks and H21 moves from O7 to N2.", "unstable_mode_per_cm": "1029i", "that_mode_mostly_changes": ["N2–H21", "O7–H21"], "free_energy_at_25_C_kJ_per_mol": {"ωB97M-V": 40.9, "PBE0-D3(BJ)": 35.9, "r²SCAN-D4": 32.7, "LC-ωPBE-D3(BJ)": 41.8, "CCSD(T)": 45.0, "ωB97M-V in C-PCM": 42.3}, "energy_without_thermal_terms_by_ωB97M-V_kJ_per_mol": -13.1, "centre": "Si3", "centre's_charge": 0.99, "centre's_neighbours": [{"atoms": "Si3–N2", "group": "NH(Si), which leaves", "length_ang": 2.028, "bond_order": 0.45, "charge": -1.07, "hydrogen_bonds_accepted": 1}, {"atoms": "Si3–O6", "group": "OH", "length_ang": 1.79, "bond_order": 0.53, "charge": -0.99, "hydrogen_bonds_accepted": 0, "angle_from_the_leaving_atom": 175}, {"atoms": "Si3–H12", "group": "H", "length_ang": 1.496, "bond_order": 0.87, "charge": -0.23, "angle_from_the_leaving_atom": 86}, {"atoms": "Si3–H13", "group": "H", "length_ang": 1.491, "bond_order": 0.88, "charge": -0.22, "angle_from_the_leaving_atom": 86}, {"atoms": "Si3–H14", "group": "H", "length_ang": 1.497, "bond_order": 0.87, "charge": -0.23, "angle_from_the_leaving_atom": 89}], "other_changing_bonds": [{"atoms": "N2–H21", "length_ang": 1.319, "bond_order": 0.41}, {"atoms": "O7–H21", "length_ang": 1.201, "bond_order": 0.44}], "other_imaginary_modes_counted_as_real_per_cm": ["28i"]}, {"point": "the products' complex", "molecules": "SiH₅N + SiH₃O⁻ + 3 H₂O", "free_energy_at_25_C_kJ_per_mol": {"ωB97M-V": -30.2, "PBE0-D3(BJ)": -28.9, "r²SCAN-D4": -35.1, "LC-ωPBE-D3(BJ)": -24.3, "CCSD(T)": -30.6, "ωB97M-V in C-PCM": -32.6}, "energy_without_thermal_terms_by_ωB97M-V_kJ_per_mol": -87.1, "centre": "Si3", "centre's_charge": 1.0, "centre's_neighbours": [{"atoms": "Si3–N2", "group": "NH₂(Si), which leaves", "length_ang": 4.692, "bond_order": 0, "charge": -1.02, "hydrogen_bonds_accepted": 1}, {"atoms": "Si3–O5", "group": "O", "length_ang": 1.611, "bond_order": 0.91, "charge": -1.05, "hydrogen_bonds_accepted": 3}, {"atoms": "Si3–H12", "group": "H", "length_ang": 1.497, "bond_order": 0.88, "charge": -0.22}, {"atoms": "Si3–H13", "group": "H", "length_ang": 1.498, "bond_order": 0.88, "charge": -0.21}, {"atoms": "Si3–H14", "group": "H", "length_ang": 1.498, "bond_order": 0.88, "charge": -0.22}], "imaginary_modes_counted_as_real_per_cm": ["5i"]}], "barrier": {"at_25_C_kJ_per_mol": {"ωB97M-V": 42.8, "PBE0-D3(BJ)": 45.4, "r²SCAN-D4": 38.5, "LC-ωPBE-D3(BJ)": 48.3, "CCSD(T)": 48.4, "ωB97M-V in C-PCM": 42.3}, "range_over_the_methods_kJ_per_mol": 9.9, "that_range_as_percent_of_ωB97M-V's_barrier": 23, "by_ωB97M-V_it_runs": "from the separate reactants to saddle 1", "its_parts_by_ωB97M-V_kJ_per_mol": {"energy_in_a_vacuum": -81.2, "the_continuum": 60.5, "zero_point_energy": 10.6, "thermal_enthalpy": -3.0, "minus_T_times_entropy": 56.0}, "the_same_rise_by_the_structures'_B3LYP-D4_kJ_per_mol": 49.7}, "rates": [{"celsius": 25, "barrier_by_ωB97M-V_kJ_per_mol": 42.8, "log10_of_the_rate_per_second_with_1_mol_per_L_of_etchant": {"ωB97M-V": 5.3, "PBE0-D3(BJ)": 4.8, "r²SCAN-D4": 6.0, "LC-ωPBE-D3(BJ)": 4.3, "CCSD(T)": 4.3, "ωB97M-V in C-PCM": 5.4}, "log10_of_the_dilute_rate_constant_from_the_separate_reactants_by_ωB97M-V_L_per_mol_s": 5.3}, {"celsius": 80, "barrier_by_ωB97M-V_kJ_per_mol": 52.9, "log10_of_the_rate_per_second_with_1_mol_per_L_of_etchant": {"ωB97M-V": 5.0, "PBE0-D3(BJ)": 4.7, "r²SCAN-D4": 5.7, "LC-ωPBE-D3(BJ)": 4.2, "CCSD(T)": 4.2, "ωB97M-V in C-PCM": 5.2}}], "another_path": {"mechanism": "associative: the centre takes a new group, and the bond breaks afterwards", "points": ["the reactants' complex", "saddle 1", "intermediate 1", {"point": "saddle 3", "what": "Between the two ends of its descents, H21 moves from O7 to N2.", "unstable_mode_per_cm": "1024i", "that_mode_mostly_changes": ["O7–H21", "N2–H21"], "free_energy_at_25_C_kJ_per_mol": {"ωB97M-V": 44.9, "PBE0-D3(BJ)": 40.2, "r²SCAN-D4": 34.3, "LC-ωPBE-D3(BJ)": 46.8, "CCSD(T)": 49.5, "ωB97M-V in C-PCM": 41.5}, "energy_without_thermal_terms_by_ωB97M-V_kJ_per_mol": -17.0, "centre": "Si3", "centre's_charge": 0.96, "centre's_neighbours": [{"atoms": "Si3–N2", "group": "NH₂(Si), which leaves", "length_ang": 2.028, "bond_order": 0.44, "charge": -1.05, "hydrogen_bonds_accepted": 0}, {"atoms": "Si3–O6", "group": "OH", "length_ang": 1.802, "bond_order": 0.52, "charge": -0.94, "hydrogen_bonds_accepted": 1, "angle_from_the_leaving_atom": 174}, {"atoms": "Si3–H12", "group": "H", "length_ang": 1.488, "bond_order": 0.89, "charge": -0.21, "angle_from_the_leaving_atom": 86}, {"atoms": "Si3–H13", "group": "H", "length_ang": 1.493, "bond_order": 0.88, "charge": -0.23, "angle_from_the_leaving_atom": 86}, {"atoms": "Si3–H14", "group": "H", "length_ang": 1.493, "bond_order": 0.89, "charge": -0.21, "angle_from_the_leaving_atom": 90}], "other_changing_bonds": [{"atoms": "N2–H21", "length_ang": 1.256, "bond_order": 0.47}, {"atoms": "O7–H21", "length_ang": 1.264, "bond_order": 0.39}]}, {"point": "intermediate 2", "what": "an adduct", "molecules": "Si₂H₉NO + OH⁻ + 2 H₂O", "free_energy_at_25_C_kJ_per_mol": {"ωB97M-V": 39.3, "PBE0-D3(BJ)": 40.3, "r²SCAN-D4": 36.0, "LC-ωPBE-D3(BJ)": 43.5, "CCSD(T)": 44.7, "ωB97M-V in C-PCM": 41.7}, "energy_without_thermal_terms_by_ωB97M-V_kJ_per_mol": -27.0, "centre": "Si3", "centre's_charge": 0.97, "centre's_neighbours": [{"atoms": "Si3–N2", "group": "NH₂(Si), which leaves", "length_ang": 2.251, "bond_order": 0.3, "charge": -0.99, "hydrogen_bonds_accepted": 0}, {"atoms": "Si3–O6", "group": "OH", "length_ang": 1.747, "bond_order": 0.58, "charge": -0.93, "hydrogen_bonds_accepted": 1, "angle_from_the_leaving_atom": 174}, {"atoms": "Si3–H12", "group": "H", "length_ang": 1.477, "bond_order": 0.91, "charge": -0.19, "angle_from_the_leaving_atom": 81}, {"atoms": "Si3–H13", "group": "H", "length_ang": 1.484, "bond_order": 0.89, "charge": -0.21, "angle_from_the_leaving_atom": 82}, {"atoms": "Si3–H14", "group": "H", "length_ang": 1.484, "bond_order": 0.9, "charge": -0.19, "angle_from_the_leaving_atom": 84}]}, {"point": "saddle 4", "what": "Between the two ends of its descents, Si3–N2 breaks.", "unstable_mode_per_cm": "78, which isn't imaginary", "that_mode_mostly_changes": ["N2–Si3"], "free_energy_at_25_C_kJ_per_mol": {"ωB97M-V": 46.6, "PBE0-D3(BJ)": 48.0, "r²SCAN-D4": 41.7, "LC-ωPBE-D3(BJ)": 51.6, "CCSD(T)": 51.2, "ωB97M-V in C-PCM": 49.6}, "energy_without_thermal_terms_by_ωB97M-V_kJ_per_mol": -24.6, "centre": "Si3", "centre's_charge": 1.01, "centre's_neighbours": [{"atoms": "Si3–N2", "group": "NH₂(Si), which leaves", "length_ang": 2.227, "bond_order": 0.27, "charge": -0.97, "hydrogen_bonds_accepted": 0}, {"atoms": "Si3–O6", "group": "OH", "length_ang": 1.693, "bond_order": 0.69, "charge": -0.89, "hydrogen_bonds_accepted": 1, "angle_from_the_leaving_atom": 82}, {"atoms": "Si3–H12", "group": "H", "length_ang": 1.489, "bond_order": 0.88, "charge": -0.21, "angle_from_the_leaving_atom": 83}, {"atoms": "Si3–H13", "group": "H", "length_ang": 1.527, "bond_order": 0.83, "charge": -0.26, "angle_from_the_leaving_atom": 178}, {"atoms": "Si3–H14", "group": "H", "length_ang": 1.489, "bond_order": 0.87, "charge": -0.21, "angle_from_the_leaving_atom": 82}]}, "the products' complex"], "barrier_at_25_C_kJ_per_mol": {"ωB97M-V": 46.6, "PBE0-D3(BJ)": 48.0, "r²SCAN-D4": 41.7, "LC-ωPBE-D3(BJ)": 51.6, "CCSD(T)": 51.2, "ωB97M-V in C-PCM": 49.6}}, "net_reaction": {"about": "That bond's reaction with the neutral reagent, between separate molecules in the continuum with no explicit water, each at 1 mol/L but for water, which is pure. Against eight measured equilibria, ωB97M-V's net reactions are 28 kJ/mol (109%) too favourable for the four in which HF replaces a borate's OH, and 6 (47%) off on average for the rest.", "smiles": "O + [SiH3]N[SiH3] >> N[SiH3] + O[SiH3]", "free_energy_at_25_C_kJ_per_mol": {"ωB97M-V": -29.9, "PBE0-D3(BJ)": -26.4, "r²SCAN-D4": -31.8, "LC-ωPBE-D3(BJ)": -26.0, "CCSD(T)": -27.7, "ωB97M-V in C-PCM": -34.2}, "energy_without_thermal_terms_by_ωB97M-V_kJ_per_mol": -19.2}, "starts_in_the_search": 9424, "doubts": ["Some of these results are doubtful; see the notes after them."], "series": ["Si–NHSiH₃, with NH₂ or H on the centre, in which what changes is the number of H groups on the centre", "SiH₃–NHSiH₃ with each etchant"], "structures_ang": {"the separate cluster": ["Si 0.939 0.065 -1.258", "N -0.004 0.612 0.083", "Si -0.938 -0.284 1.228", "H 2.367 0.458 -1.127", "H 0.448 0.623 -2.547", "H 0.842 -1.413 -1.302", "H -0.006 1.626 0.224", "H -2.368 0.123 1.211", "H -0.835 -1.718 0.870", "H -0.444 -0.092 2.618"], "the reactants' complex": ["Si -0.967 0.620 -2.715", "N -0.857 0.452 -0.995", "Si -2.147 0.241 0.140", "O 0.805 -2.061 -0.502", "O 1.614 1.529 0.204", "O 0.712 -0.764 3.409", "O 2.223 -0.735 1.281", "H -1.247 2.013 -3.160", "H -2.071 -0.246 -3.198", "H 0.313 0.200 -3.337", "H -0.009 0.887 -0.584", "H -1.643 -0.459 1.349", "H -3.207 -0.571 -0.506", "H -2.756 1.523 0.590", "H 0.193 -1.350 -0.771", "H 1.427 2.142 0.930", "H 1.907 0.657 0.656", "H 1.327 -0.765 2.599", "H -0.181 -0.786 3.035", "H 3.165 -0.922 1.397", "H 1.399 -1.606 0.175"], "saddle 1": ["Si -2.356 0.275 -1.151", "N -1.088 0.271 0.012", "Si -0.921 1.184 1.472", "O 1.108 -2.466 0.574", "O 1.460 -0.035 1.262", "O 1.316 -1.396 -2.022", "O 2.226 1.033 -0.923", "H -2.374 -1.030 -1.862", "H -3.661 0.487 -0.475", "H -2.223 1.338 -2.188", "H -0.255 -0.256 -0.250", "H -0.813 0.403 2.727", "H -2.257 1.866 1.568", "H 0.054 2.302 1.455", "H 0.195 -2.688 0.808", "H 1.255 -1.507 0.933", "H 1.939 0.176 2.075", "H 1.203 -1.865 -1.164", "H 1.641 -0.507 -1.749", "H 1.605 1.753 -1.104", "H 1.945 0.660 0.001"], "intermediate 1": ["Si -2.331 -1.259 0.339", "N -0.849 -0.406 0.098", "Si -0.373 0.175 -1.507", "O 0.156 2.704 1.478", "O 1.353 -2.296 0.636", "O 0.909 1.252 -0.662", "O 2.960 0.000 0.511", "H -2.535 -1.390 1.808", "H -3.532 -0.579 -0.218", "H -2.296 -2.629 -0.235", "H -0.491 0.099 0.909", "H -0.968 1.398 -2.152", "H -1.480 -0.759 -2.133", "H 0.713 -0.487 -2.308", "H 0.420 2.184 0.670", "H 0.537 -1.787 0.430", "H 2.034 -1.587 0.653", "H -0.807 2.611 1.522", "H 1.314 1.852 -1.305", "H 3.067 0.411 1.382", "H 2.200 0.494 0.085"], "saddle 2": ["Si 1.835 0.891 0.885", "N 0.231 0.249 0.713", "Si -1.279 1.550 0.336", "O -2.295 -2.422 -0.564", "O 2.449 -2.749 -0.843", "O -2.701 2.571 -0.033", "O 0.131 -1.428 -1.166", "H 1.961 1.830 2.034", "H 2.176 1.631 -0.356", "H 2.847 -0.185 1.077", "H -0.031 -0.300 1.540", "H -0.602 1.807 -0.972", "H -2.192 0.392 0.558", "H -0.819 2.384 1.493", "H -1.398 -2.065 -0.821", "H 2.979 -2.172 -0.274", "H 1.596 -2.248 -0.982", "H -2.469 3.487 -0.248", "H -2.712 -1.682 -0.097", "H 0.105 -0.926 -1.994", "H 0.188 -0.613 -0.285"], "the products' complex": ["Si -2.613 0.740 1.213", "N -2.072 1.251 -0.351", "Si 1.403 -1.553 1.090", "O 3.210 -0.909 -2.122", "O 1.287 -0.789 -0.323", "O -1.002 -1.071 -1.708", "O 0.929 1.832 -0.332", "H -2.837 1.836 2.200", "H -1.583 -0.167 1.773", "H -3.897 0.013 1.052", "H -2.713 1.821 -0.905", "H 0.284 -2.520 1.325", "H 2.667 -2.346 1.215", "H 1.389 -0.616 2.258", "H 2.485 -0.858 -1.426", "H -1.128 1.656 -0.388", "H 1.083 0.839 -0.296", "H -0.136 -1.023 -1.217", "H -1.500 -0.309 -1.330", "H 1.251 2.166 0.518", "H 3.494 0.008 -2.247"], "saddle 3": ["Si -0.147 2.884 0.678", "N 0.638 1.328 0.682", "Si -0.439 -0.299 1.232", "O -0.722 -3.467 -0.563", "O 0.645 -1.773 -2.328", "O -1.279 -1.849 1.605", "O 1.340 0.661 -1.643", "H 0.765 3.959 0.201", "H -0.633 3.269 2.030", "H -1.312 2.812 -0.238", "H 1.487 1.349 1.258", "H 0.837 -1.053 1.109", "H -1.329 0.020 0.077", "H -0.780 0.359 2.528", "H -0.251 -2.848 -1.167", "H 0.134 -1.663 -3.143", "H 0.919 -0.833 -2.060", "H -2.237 -1.754 1.716", "H -0.953 -2.918 0.227", "H 2.295 0.798 -1.729", "H 1.021 1.018 -0.473"], "intermediate 2": ["Si 0.275 2.757 0.723", "N 1.064 1.192 0.725", "Si -0.246 -0.530 1.347", "O -1.161 -3.285 -0.806", "O -0.349 -1.235 -2.484", "O -1.180 -1.964 1.697", "O 1.627 0.201 -1.805", "H -0.475 2.929 1.991", "H -0.664 2.782 -0.422", "H 1.237 3.880 0.588", "H 1.896 1.152 1.321", "H 0.919 -1.293 0.857", "H -1.188 0.125 0.406", "H -0.163 0.085 2.695", "H -1.216 -2.884 0.089", "H -1.106 -0.635 -2.554", "H 0.461 -0.622 -2.216", "H -2.085 -1.806 2.007", "H -0.855 -2.548 -1.390", "H 1.861 0.811 -2.519", "H 1.349 0.886 -0.248"], "saddle 4": ["Si 1.941 0.773 1.045", "N 0.366 -0.012 0.902", "Si -1.388 1.335 0.637", "O -1.974 -2.624 -0.213", "O 1.143 0.026 -2.416", "O -0.724 1.518 -0.909", "O 0.415 -2.104 -1.077", "H 2.105 1.200 2.455", "H 1.995 1.959 0.163", "H 3.041 -0.154 0.682", "H 0.131 -0.498 1.773", "H -0.778 2.053 1.790", "H -2.580 2.257 0.395", "H -2.135 0.096 0.987", "H -1.023 -2.439 -0.541", "H 0.539 0.650 -1.965", "H 0.931 -0.846 -1.951", "H -1.247 2.115 -1.465", "H -2.209 -1.839 0.303", "H 1.094 -2.714 -0.756", "H 0.357 -0.753 0.160"]}, "notes_on_the_results": {"doubts": ["For saddle 4: the surface is so flat that the vibrations don't confirm it as a saddle."]}, "run_times": ["search by a learned potential (OrbMol-v2) plus a model of solvation, 2 runs (11 to 21 atoms): 298 to 858 s each on 16 vCPUs (AMD EPYC, Intel Xeon).", "convergence of saddles, with the descents to their ends, by B3LYP-D4 in C-PCM water, in PySCF, 4 runs (21 atoms): 240 to 419 s each on 8 vCPUs (AMD EPYC).", "relaxation of the lowest candidates by B3LYP-D4 in C-PCM water, in PySCF, 5 runs (21 atoms): 32 to 345 s each on 8 vCPUs (AMD EPYC, Intel Xeon).", "vibrations by B3LYP-D4 in C-PCM water, in PySCF, 8 runs (21 atoms): 229 to 374 s each on 16 vCPUs (AMD EPYC, Intel Xeon).", "search by a learned potential (OrbMol-v2) plus a model of solvation, 4 runs (3 to 10 atoms): 10 to 133 s each on 4 vCPUs (AMD EPYC).", "relaxation of the lowest candidates by B3LYP-D4 in C-PCM water, in PySCF, 5 runs (3 to 11 atoms): 17 to 108 s each on 4 vCPUs (AMD EPYC).", "vibrations by B3LYP-D4 in C-PCM water, in PySCF, 5 runs (3 to 11 atoms): 7 to 101 s each on 4 vCPUs (AMD EPYC).", "def2-TZVPD single points in PySCF, in four functionals in SMD water, and in ωB97M-V also in C-PCM and a vacuum, 13 runs (3 to 21 atoms): 18 to 344 s each on 4 vCPUs (AMD EPYC)."]}